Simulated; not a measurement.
{"formula": "NaMnAsO4", "space_group": "Pnma", "property": "electric field gradients and quadrupole couplings", "method": {"name": "r²SCAN+U (U = 1.7 eV on Mn)", "program": "dft", "known_error": "In our tests on 74 crystals, none a known magnet or with a U, 83 quadrupole couplings lay typically 10% from the measured ones, but small ones can be far off, and in four salts with nearly degenerate d orbitals Fe's Mössbauer splittings were mostly 1.6 to 3 times too large."}, "notes": ["The gradients are for atoms at rest. Vzz is the tensor's principal value of largest size. A coupling is the size of eQVzz/h, for the isotope's tabulated quadrupole moment Q (Stone, IAEA, INDC(NDS)-0833, 2021). A site's number counts its element's sites in the structure's order.", "The gradients are those of the magnetic state, whose order, uneven filling of the orbitals or slight distortion can give a site a gradient or an asymmetry that the structure's symmetry forbids. Where it makes a site's atoms differ, the largest is given. An NQR line leaves out the hyperfine field of that order, which would split it.", "The remaining notes are on the crystal's structure and ground state.", "In our tests on oxides of divalent Mn or Ni, the gap in r²SCAN with a U was mostly too narrow, by up to 1.8 eV.", "r²SCAN+U can choose the wrong magnetic order, or give one to a crystal that really has none."], "structure": {"cell": {"a": 10.846, "b": 6.384, "c": 5.165}, "sites": [["Na", "4a", 0, 0, 0], ["Mn", "4c", 0.2189, 0.25, 0.4929], ["As", "4c", 0.3963, 0.25, 0.9417], ["O", "4c", 0.0429, 0.25, 0.6718], ["O", "4c", 0.3902, 0.25, 0.2662], ["O", "8d", 0.1763, 0.5439, 0.2963]], "relaxed_in": "r²SCAN+U (U = 1.7 eV on Mn)", "starting_structure": "a measured one from the Crystallography Open Database"}, "values": {"sites": {"Na": {"Vzz_1e21_V_per_m2": 1.18, "asymmetry": 0.36, "isotope": "23Na", "quadrupole_coupling_size_MHz": 2.97, "highest_NQR_line_MHz": 1.52}, "Mn": {"Vzz_1e21_V_per_m2": 4.12, "asymmetry": 0.21, "isotope": "55Mn", "quadrupole_coupling_size_MHz": 32.9, "highest_NQR_line_MHz": 9.78}, "As": {"Vzz_1e21_V_per_m2": -2.68, "asymmetry": 0.48, "Vzz_axis": "along c (towards a neighbouring O)", "isotope": "75As", "quadrupole_coupling_size_MHz": 20.2, "highest_NQR_line_MHz": 10.5}, "O1": {"Vzz_1e21_V_per_m2": 12.8, "asymmetry": 0.16, "isotope": "17O", "quadrupole_coupling_size_MHz": 7.95, "highest_NQR_line_MHz": 2.37}, "O2": {"Vzz_1e21_V_per_m2": 13.5, "asymmetry": 0.2, "isotope": "17O", "quadrupole_coupling_size_MHz": 8.34, "highest_NQR_line_MHz": 2.48}, "O3": {"Vzz_1e21_V_per_m2": 11.8, "asymmetry": 0.33, "isotope": "17O", "quadrupole_coupling_size_MHz": 7.29, "highest_NQR_line_MHz": 2.14}}}, "ground_state": {"method": "r²SCAN+U", "program": "dft", "energy_above_hull_meV_per_atom": 0, "magnetic_order": "antiferromagnetic"}, "notes_on_the_results": {"notes": ["By Löwdin's projections, As's p orbital along the axis of Vzz holds 0.68 electrons, and the two across it 0.69 each on average. These counts move charge from anions to cations, so they compare only between sites with like neighbours, and to about 0.03 electron. In our tests an imbalance of under 0.2 electron followed the gradient poorly."]}, "run_times": {"this_property": ["r²SCAN+U single point with electric field gradients (28 atoms, 108 k-points, spin-polarised): 45 s on 16 vCPUs (AMD EPYC).", "r²SCAN+U single point (28 atoms, 108 k-points, spin-polarised): 61 s on 16 vCPUs (AMD EPYC).", "Together these used 28 vCPU-minutes."]}}